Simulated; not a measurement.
{"formula": "TiNb2Sn", "space_group": "P4_2/mmc", "property": "magnetic ground state among collinear orders", "method": {"name": "r²SCAN", "program": "dft", "known_error": "On metals with no moment on V to Ni or in an f shell in our tests, it told rightly whether a magnet has a net moment or is an antiferromagnet in 4 of 7, gave moments to 7 of 18 that have no magnetic order, and made weak magnets' moments several times too large. Its competing phases and elements may have used any of our builds. Put on one zero, their energies agreed within 0.13 meV per atom in nine of ten, but about one magnetic run in fifty ended in another state."}, "notes": ["The moments are spins alone, and a site's is that within a sphere whose radius is about 0.4 of its atom's shortest bond.", "The values with spin–orbit coupling rest on a further run, with no atom moved and the spins started along c. All the others leave it out.", "The polarisation is averaged over about 0.1 eV.", "r²SCAN can give a metal moments that are too large, or that the real one lacks, and can choose the wrong order."], "caution": "Some of these results are doubtful; see the notes after them.", "structure": {"cell": {"a": 5.265, "c": 5.332}, "sites": [["Ti", "2e", 0, 0, 0.25], ["Nb", "4k", 0.2496, 0.5, 0.5], ["Sn", "2c", 0, 0.5, 0]], "relaxed_in": "r²SCAN", "starting_structure": "a calculated one from the Open Quantum Materials Database"}, "values": {"magnetic_order": "ferromagnetic", "kind_of_order_is_decided_in_this_method": true, "net_moment_μB_per_formula_unit": 1.29, "magnetisation_T": 0.2, "site_moments_μB": {"Ti": 0.72, "Nb": 0.07}, "spin_polarisation_at_fermi_level_percent": 12, "with_spin_orbit": {"sizes_of_spin_moments_μB": {"Ti": 0.69}, "net_spin_moment_μB_per_formula_unit": 1.18}, "without_it_on_the_same_k_points": {"sizes_of_spin_moments_μB": {"Ti": 0.69}, "net_spin_moment_μB_per_formula_unit": 1.18}, "list_of_orders": [{"order": "parallel spins", "energy_meV_per_magnetic_atom": 0}, {"order": "spins opposed in none of the Ti–Ti pairs at 2.67 Å, half at 5.27 Å and half at 7.45 Å", "energy_meV_per_magnetic_atom": 10.8}, {"order": "spins opposed in none of the Ti–Ti pairs at 2.67 Å, half at 5.27 Å and all at 7.45 Å", "energy_meV_per_magnetic_atom": 14.3}, {"order": "spins opposed in none of the Ti–Ti pairs at 2.67 Å, all at 5.27 Å and none at 7.45 Å", "energy_meV_per_magnetic_atom": 24}]}, "ground_state": {"method": "r²SCAN", "program": "dft", "energy_above_hull_meV_per_atom": 44}, "notes_on_the_results": {"notes": ["By their coarse meshes of k-points, the list's energies can be several meV off.", "Another structure of this formula, one from OQMD in space group Ama2, lies 6 meV per atom below the crystal.", "This is the lowest state found from 12 collinear starts. The list's distances and energies, per Ti, are from rougher runs with fewer k-points, on the structure relaxed from parallel spins. With the two compared states relaxed and with the full k-points, the best other state (spins opposed in none of the pairs at 2.67 Å, half at 5.27 Å and all at 7.45 Å) lies 7.5 meV per Ti higher. The list leaves out further states, from +25 up."]}}